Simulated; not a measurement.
{"what": "Modifying a surface, as before an etch: O replaced by 2 Cl, on a rearranged form of bare anatase TiO₂(001)", "coverage": "9 exchanges in the cell, which is 7.0 per nm², or 1 for each (1×1) cell of the unreconstructed face", "series": "The coverage changes, through 1, 2, 4, 7 and 9 in the cell.", "method": "Plane-wave PAW DFT in our DFT code, with a smooth cutoff centred on 570 eV, a Γ-centred 2×2 mesh, a dipole correction, and Gaussian smearing of 0.02 eV, extrapolated to zero. Slabs and gases were relaxed in r²SCAN+rVV10. RPBE, rev-vdW-DF2 and HSE06 are single points on the r²SCAN+rVV10 structures and lattice, and of those only rev-vdW-DF2 has dispersion. The cell keeps the untreated lattice, so a modified layer can be strained. Energies have no zero-point, thermal or spin–orbit terms, and none is a barrier. Each slab's energy had a search for lower electronic states, spin-polarised ones included (a lighter one in HSE06). Each gas is the lowest of a few shapes, in each functional's own lowest spin, which needn't be the measured ground state.", "starting_surface": "Ti₃₆O₇₂, over 128.3 Å². The slab was cut from the bulk crystal, with 4 trilayers, of which the lowest 2 are held. Its back is bare and relaxed. This slab is the plain cut, which leaves out any reconstruction of the real clean face. An adsorbate can open its strained Ti–O–Ti bridges. All that, and any count in its name, describes the surface as it was first made. A further search with nothing added, on learned potentials and then in DFT, found a rearranged form, which is the start here. Its energy against the first, in eV a cell, is -0.79 in r²SCAN+rVV10, -2.06 in RPBE and -0.95 in rev-vdW-DF2. Back bonds broken: 8 Ti–O. New ones: 3 Ti–O. Atoms other than H, N, O, S and halogens that lie over 1.2 Å from the first places that they best match: 2 Ti (up to 2.6 Å). Its top, from which heights count, lies 1.7 Å above the first form's. A real surface needn't have this form.", "search": "Basin hopping with short anneals, on the learned potentials PET-MAD-XS and PET-MAD-S (1.6), which have no spin, tried 12,608 structures, with the added atoms on the surface, in its bonds and beneath it. From the lowest, 400 more were tried on another learned potential. The lowest from a search that began on the surface as it was first made was a start and a candidate too. The lowest structures at a neighbouring coverage (after a further search) and with other added elements were also tried here, first on a learned potential. The surface's own atoms could move, but none was added or lost beyond the exchange, which fixes only the net composition. A structure didn't count if a molecule had come off, if two like added atoms had bonded, if one lay among the held atoms, or if it stood over 6 Å above the starting top. DFT calculated 21 of them and relaxed 13, with PET-MAD-S choosing the optimiser's steps. The lowest in this cell needn't be the real surface's form, nor one that it can reach.", "known_errors": "This surface's values haven't been checked against measurements. On elemental metals, r²SCAN+rVV10 overbound 14 measured adatoms by a mean 12% of their bonds (0.41 eV), and RPBE erred by 5%. Against nine measured enthalpies of reactions among main-group gases, the bare electronic energies were off by a mean 2% (0.16 eV) in r²SCAN+rVV10, 8% in RPBE, 5% in rev-vdW-DF2 and 2% in HSE06. Against four of tungsten's fluorides, which also lack spin–orbit coupling, r²SCAN+rVV10 overbound by a mean 7% (0.9 eV). Removal energies haven't been checked against measurements, and aren't etch rates. They can jump by several eV between coverages, with how well the hole heals. Of about 1,600 whose remaining atoms another calculation also reached, a fifth were over 10% lower with the rest in its lowest known form. RPBE's removal energies can be far below the others'. In one test each on Si, TiN and HfO₂, relaxing the slabs in RPBE at its own volume raised them by 1, 5 and 19% (up to 0.65 eV), which closed under a fifth of that difference. A second search, twice as hard and from another seed, ended over 0.05 eV a cell above or below the first in 3 of 78 plain overlayers, and in 33 of 76 rebuilt layers. Those 33 differed by a median 3% of the mean reaction energy (0.04 eV), and four by over 10%. On the same structures and one k-point, VASP differed from our DFT code by a mean 0.7% in both 173 reaction energies (0.01 eV) and 100 removal energies (0.03 eV). Lower structures can still have been missed. A rebuilt layer's shift of levels depends on the structure that its search ended in, which all the methods share. In 76 such layers a second search moved it by a mean 22% (0.24 eV) in r²SCAN+rVV10, and by up to 2 eV, with a change of sign. It moved 78 plain overlayers' shifts by a mean 4%, and seven of those by 0.05 to 0.5 eV.", "lowest_structure_in_r²SCAN+rVV10": "Back bonds broken in the cell, besides those of the atoms that were exchanged: 3. Added atoms that lie beneath a neighbour: 1. Atoms other than H, N, O, S and halogens that lie over 1.2 Å from the starting places that they best match: 4 Ti (up to 6.0 Å; 3 lifted by over 1.5 Å, and at most 5.1). New bonds among the surface's own atoms: 4 Ti–O.", "reaction_energies_eV (negative is downhill)": [{"reaction": "O(surface) + 2 HCl(g) → 2 Cl(surface) + H₂O(g)", "mean_from_the_starting_surface": {"r²SCAN+rVV10": -0.86, "RPBE": -0.41, "rev-vdW-DF2": -0.76, "HSE06": -0.64}, "methods_on_its_sign": "they agree", "mean_from_7_to_9_in_the_cell": {"r²SCAN+rVV10": -0.19, "RPBE": 0.26, "rev-vdW-DF2": -0.15, "HSE06": 0.1}}, {"reaction": "O(surface) + Cl₂(g) → 2 Cl(surface) + 1/2 O₂(g)", "mean_from_the_starting_surface": {"r²SCAN+rVV10": -0.29, "RPBE": 0.14, "rev-vdW-DF2": -0.06, "HSE06": 0.02}, "methods_on_its_sign": "they disagree, though the two with dispersion agree"}], "taking_off_an_atom": {"about": "The energy to take one atom of the surface into the gas, alone or with ligands from within 5 Å. PET-MAD-S ranked up to 12 unlike atoms that have enough within that reach, mostly with only their own and the nearest others, and DFT relaxed what the easiest of those left behind. That had no further search, so each value is an upper bound on its reaction's energy in this cell. A lone atom was taken from a modified site. Bonds and moves are net changes, since a like atom can drop into the hole. Only these products were tried.", "from_this_surface": [{"leaves_as": "TiCl₄(g)", "its_unpaired_electrons_in_r²SCAN+rVV10": 0, "energy_eV": {"r²SCAN+rVV10": 1.83, "RPBE": 0.31, "rev-vdW-DF2": 1.64, "HSE06": 0.96}, "methods_on_the_sign": "they agree", "bonds_cut": {"Ti–O": 1, "Ti–Cl": 2}, "net_bonds_gained_by_the_rest": {"Ti–O": 1}, "its_ligands": "It had 3 of its 4 ligands, and took 1 from other atoms.", "atoms_tried": 3, "largest_move_of_the_rest_Å": 2.88}]}, "the_modified_layer": {"about": "All in r²SCAN+rVV10, as means over each group. For the surface's own atoms, two numbers are the values before and after the modification. Bonds are judged by distance. A back bond joins two of the starting surface's atoms, other than H and terminal groups, and counts as broken once it's 25% longer or another atom has gone into it. ICOHP (more negative for a stronger covalent bond, and not a bond energy) and the bond order ICOBI come from our DFT code's own, still provisional projection, and compare only between bonds of the same elements. Bader's charges are left out where their basins are in doubt. Löwdin's depend on the projection, and show only trends.", "added_atoms": [{"atoms": "11 Cl, bonded to 1 Ti", "height_over_those_Å": 1.14, "Bader_charge_e": -0.53, "Löwdin_charge_e": -0.27, "Cl–Ti": {"length_Å": 2.195, "ICOHP_eV": -4.89, "ICOBI": 1.04}}, {"atoms": "6 Cl, bonded to 2 Ti", "height_over_those_Å": 1.18, "Bader_charge_e": -0.6, "Löwdin_charge_e": -0.28, "Cl–Ti": {"length_Å": 2.409, "range_Å": [2.35, 2.49], "ICOHP_eV": -2.92, "ICOBI": 0.5}}, {"atoms": "1 Cl, bonded to 1 Ti, with at least one of those over 0.6 Å above it", "height_over_those_Å": -1.1, "Bader_charge_e": -0.53, "Löwdin_charge_e": -0.27, "Cl–Ti": {"length_Å": 2.186, "ICOHP_eV": -4.88, "ICOBI": 1.06}}], "lowest_and_highest_added_atom_over_the_starting_top_Å": [-2.19, 4.77], "mean_distance_to_the_nearest_like_added_atom_Å": {"Cl": 3.35}, "the_surface's_atoms": [{"atoms": "8 Ti, bonded to 1 Cl of the added atoms", "rise_Å": -0.04, "Bader_charge_e": [2.34, 2.32], "change_of_Löwdin_charge_e": -0.06, "back_bonds_an_atom": {"before": 5.5, "kept": 4.8, "lost_in_the_exchange": 0.8}, "kept_back_bonds": {"to": "O", "length_Å": [1.922, 1.915], "ICOHP_eV": [-4.64, -4.66], "ICOBI": [0.694, 0.694]}}, {"atoms": "4 Ti, bonded to 2 Cl of the added atoms", "rise_Å": -0.15, "Bader_charge_e": [2.3, 2.23], "change_of_Löwdin_charge_e": -0.16, "back_bonds_an_atom": {"before": 4.8, "kept": 2.5, "lost_in_the_exchange": 2.2, "new": {"O": 0.5}}, "kept_back_bonds": {"to": "O", "length_Å": [1.896, 1.861], "ICOHP_eV": [-4.94, -5.23], "ICOBI": [0.792, 0.811]}}, {"atoms": "1 lifted Ti, bonded to 2 Cl of the added atoms", "rise_Å": 3.36, "Bader_charge_e": [2.31, 2.17], "change_of_Löwdin_charge_e": -0.19, "back_bonds_an_atom": {"before": 5.0, "kept": 1.0, "broken": 1.0, "lost_in_the_exchange": 3.0, "new": {"O": 1.0}}, "kept_back_bonds": {"to": "O", "length_Å": [2.051, 1.794], "ICOHP_eV": [-3.75, -6.17], "ICOBI": [0.595, 0.988]}}, {"atoms": "2 lifted Ti, bonded to 3 Cl of the added atoms", "rise_Å": 3.7, "Bader_charge_e": [2.29, 2.1], "change_of_Löwdin_charge_e": -0.26, "back_bonds_an_atom": {"before": 4.5, "kept": 1.0, "broken": 1.0, "lost_in_the_exchange": 2.5}, "kept_back_bonds": {"to": "O", "length_Å": [1.838, 1.782], "ICOHP_eV": [-5.85, -6.35], "ICOBI": [0.942, 1.037]}}], "broken_back_bonds_in_the_cell": 3}, "levels_eV": {"about": "The edges are the highest filled and lowest empty levels on the mesh, from the vacuum over the top face. The whole slab's are often states of its untreated back, so the upper half's take only levels with a third or more of their weight above about the starting slab's middle, and can jump by 1 eV or more as a level crosses that share. They are a thin slab's, which may be surface states, and aren't the bulk's ionisation energy or electron affinity.", "edges": {"r²SCAN+rVV10": {"before": {"whole_slab": [-7.1, -4.71], "upper_half": [-7.31, -4.43]}, "after": {"whole_slab": [-8.5, -6.23], "upper_half": [-8.5, -5.87]}}, "HSE06": {"before": {"whole_slab": [-7.83, -4.29], "upper_half": [-8.03, -4.0]}, "after": {"whole_slab": [-9.1, -5.87], "upper_half": [-9.1, -5.46]}}}, "rise_of_the_vacuum_level_over_the_held_atoms'_potential": {"r²SCAN+rVV10": 1.53, "RPBE": 1.54, "rev-vdW-DF2": 1.38, "HSE06": 1.57}}, "other_structures": {"others_that_r²SCAN+rVV10_relaxed_to_within_0.01_to_0.2_eV_a_cell": 4}, "structure": {"about": "Relaxed in r²SCAN+rVV10, in Cartesian Å, and without its 54 deepest atoms.", "cell": [[11.325, 0.0, 0.0], [0.0, 11.325, 0.0], [0.0, 0.0, 28.0]], "added": ["Cl 10.62 3.91 16.62", "Cl 7.55 2.79 15.26", "Cl 1.44 0.15 13.93", "Cl 1.87 4.51 13.93", "Cl 5.29 5.69 13.73", "Cl 9.32 5.46 13.67", "Cl 9.29 10.67 13.35", "Cl 4.51 2.25 13.14", "Cl 7.31 8.26 11.56", "Cl 4.13 10.50 11.54", "Cl 7.87 3.00 11.50", "Cl 0.39 6.90 11.42", "Cl 2.23 1.87 9.70", "Cl 9.79 9.40 9.69", "Cl 6.00 5.56 9.68", "Cl 9.09 5.92 9.66", "Cl 1.56 9.77 9.66", "Cl 5.31 2.13 9.66"], "others": ["Ti 9.51 3.59 14.77", "O 10.39 2.37 13.79", "Ti 10.88 0.81 13.05", "Ti 3.81 4.30 12.94", "O 11.12 1.05 11.29", "O 3.59 4.68 11.22", "O 11.19 3.79 10.28", "O 3.64 7.51 10.23", "O 7.43 11.29 10.23", "Ti 11.22 2.06 9.80", "Ti 7.44 9.56 9.78", "Ti 3.67 5.78 9.77", "Ti 3.84 9.22 9.77", "Ti 0.07 5.48 9.75", "Ti 7.62 1.67 9.74", "O 9.43 1.75 9.27", "O 5.65 9.29 9.27", "O 1.89 5.46 9.26", "O 7.59 9.38 7.85", "O 0.03 1.84 7.84", "O 11.28 5.67 7.83", "O 3.73 9.42 7.83", "O 7.51 1.87 7.82", "O 3.81 5.62 7.82", "O 11.32 9.35 7.32", "O 3.76 1.81 7.32", "O 7.54 5.59 7.31", "Ti 5.65 9.39 7.31", "Ti 9.45 1.84 7.31", "Ti 1.89 5.62 7.30", "Ti 9.51 9.39 7.23", "Ti 1.95 1.84 7.23", "Ti 9.33 5.63 7.23", "Ti 1.78 9.41 7.23", "Ti 5.55 1.85 7.23", "Ti 5.74 5.61 7.23", "O 1.93 7.49 6.88", "O 9.49 3.72 6.88", "O 5.71 11.26 6.88", "O 9.40 11.30 6.86", "O 5.62 7.52 6.86", "O 1.84 3.75 6.86", "O 5.63 3.73 6.84", "O 9.40 7.51 6.84", "O 1.85 11.29 6.84"]}, "run_times": ["r²SCAN+rVV10 relaxation of the starting surface in our DFT code, with other functionals' single points, 2 runs (108 atoms): 575 to 1,186 s each on 16 vCPUs (AMD EPYC, AMD EPYC 9755).", "r²SCAN+rVV10 relaxations of a gas in our DFT code, with other functionals' single points, 5 runs (2 to 5 atoms): 93 to 800 s each on 8 vCPUs (AMD EPYC).", "relaxations with the treatment undone, on the learned potential PET-MAD-S (1.6): 127 s on 16 vCPUs (Intel Xeon 6975P-C).", "HSE06 single points in our DFT code, from r²SCAN+rVV10's states, 2 runs (108 to 117 atoms): 47 to 89 s each on one H100.", "basin hopping on the learned potentials PET-MAD-XS and PET-MAD-S (1.6), 3 runs (117 atoms): 3,034 to 3,861 s each on 16 vCPUs (AMD EPYC, Intel Xeon).", "random changes to structures, with no calculation, 2 runs: 8 s each on 4 vCPUs (Intel Xeon).", "relaxations with a learned potential, and not DFT, 7 runs (117 atoms): 2 to 41 s each on one shared H100.", "r²SCAN+rVV10 relaxations of a coverage's candidates in our DFT code, with other functionals' single points (117 atoms): 4,180 s on 16 vCPUs (Intel Xeon 6975P-C).", "r²SCAN+rVV10 relaxations of the surfaces that products leave behind, in our DFT code, with other functionals' single points (112 atoms): 1,353 s on 16 vCPUs (AMD EPYC 9755)."]}